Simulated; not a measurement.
{"formula": "Na4SnS4", "space_group": "P-42_1c", "property": "Seebeck coefficient against doping and temperature", "of": {"carriers": "electrons"}, "method": {"name": "Boltzmann equation at a constant relaxation time, on HSE06's bands with spin–orbit coupling, as our own script fitted them to its levels and r²SCAN's", "program": "The DFT code and BoltzTraP2 26.3.1", "known_error": "In our only tests with gaps over 1 eV in r²SCAN, on three oxides and TiCoSb, whose gaps reach 2.2 eV, it fell short of all 14 measured coefficients, typically by a third."}, "notes": ["BoltzTraP2 interpolated the bands from 63 k-points that symmetry leaves distinct, and misses further points near the edges by about 2 meV.", "Each mass is that of one parabolic band with as many electrons and the same conductivity or Seebeck coefficient.", "The values without an axis are for grains of all orientations side by side.", "While one sign of carrier conducts, the coefficient depends on how the relaxation time changes with energy, and not on its length. The second set of values has scattering in proportion to the density of states, which in doped crystals missed measurements by more, nearly always falling short, and sometimes had the wrong sign.", "The highest power factor is sought among the dopings of 10¹⁷ to 10²¹ per cm³ that give the coefficient the carriers' own sign, and leave the Fermi level within 0.5 eV of the gap.", "Doping only moves the Fermi level in the static crystal's bands, which is crude at 10²¹ per cm³. Phonon drag and polarons are left out, and whether the crystal can be so doped or so heated isn't calculated.", "The remaining notes are on the crystal's structure and ground state.", "The gap in r²SCAN is typically 20 to 30% too narrow, by our tests."], "caution": "Some of these results are doubtful; see the notes after them.", "structure": {"cell": {"a": 7.827, "c": 6.965}, "sites": [["Na", "8e", 0.0925, 0.303, 0.4702], ["Sn", "2a", 0, 0, 0], ["S", "8e", 0.0943, 0.7605, 0.8107]], "relaxed_in": "r²SCAN", "starting_structure": "a calculated one from the Materials Project"}, "values": {"net_doping_per_cm3": [1e+18, 1e+19, 1e+20, 1e+21], "seebeck_coefficient_microvolt_per_K": {"300 K": [-351, -167, -48, null], "600 K": [-442, -250, -92, null], "900 K": [-497, -302, -128, null]}, "seebeck_coefficient_with_scattering_by_density_of_states_microvolt_per_K": {"300 K": [-300, -124, -23, null], "600 K": [-388, -198, -49, null], "900 K": [-439, -245, -74, null]}, "seebeck_coefficient_by_axis_microvolt_per_K": {"a": {"300 K": [-351, -167, -49, null], "600 K": [-443, -250, -93, null], "900 K": [-499, -304, -131, null]}, "c": {"300 K": [-351, -166, -47, null], "600 K": [-441, -248, -89, null], "900 K": [-494, -298, -122, null]}}, "conductivity_over_relaxation_time_1e18_per_ohm_m_s": {"300 K": [0.082, 0.8, 6.9, null], "600 K": [0.077, 0.75, 6.7, null], "900 K": [0.07, 0.7, 6.2, null]}, "conductivity_over_relaxation_time_by_axis_1e18_per_ohm_m_s": {"a": {"300 K": [0.084, 0.83, 7.2, null], "600 K": [0.079, 0.78, 7.0, null], "900 K": [0.073, 0.72, 6.5, null]}, "c": {"300 K": [0.077, 0.76, 6.4, null], "600 K": [0.072, 0.7, 6.1, null], "900 K": [0.065, 0.64, 5.6, null]}}, "fermi_level_above_the_conduction_band_bottom_eV": {"300 K": [-0.04, 0.04, 0.21, null], "600 K": [-0.14, -0.01, 0.2, null], "900 K": [-0.26, -0.07, 0.17, null]}, "conductivity_mass_in_electron_masses": {"300 K": [0.34, 0.35, 0.41, null], "600 K": [0.37, 0.37, 0.42, null], "900 K": [0.4, 0.4, 0.46, null]}, "seebeck_mass_in_electron_masses": {"300 K": [0.33, 0.33, 0.35, null], "600 K": [0.34, 0.34, 0.35, null], "900 K": [0.34, 0.34, 0.35, null]}, "highest_power_factor_over_relaxation_time_1e10_W_per_m_K2_s": {"300 K": 2.3, "600 K": 6.2, "900 K": 10}, "doping_at_that_power_factor_per_cm3": {"300 K": 2e+19, "600 K": 4e+19, "900 K": 7e+19}, "seebeck_coefficient_at_that_power_factor_microvolt_per_K": {"300 K": -135, "600 K": -139, "900 K": -148}, "gap_of_these_bands_eV": 3.19}, "ground_state": {"method": "r²SCAN", "program": "dft", "energy_above_hull_meV_per_atom": 0, "magnetic_order": "none"}, "notes_on_the_results": {"notes": ["The bands are r²SCAN's, corrected by a fit to HSE06's own levels at 36 k-points. Near the edges the fit misses a point that is left out of it by about 3 meV, on average.", "The bands have a gap of 3.19 eV, against a gap of 2.64 eV in r²SCAN with spin–orbit coupling.", "Within 0.3 eV of their bottom, the conduction bands have minima at Γ (one valley).", "A null Seebeck coefficient at one doping is where the Fermi level would lie over 0.5 eV beyond the gap, which wasn't calculated."]}, "run_times": {"this_property": ["r²SCAN+SOC single point with band energies, 5 runs (18 atoms, 24 k-points): from 13 s (bands at 4 k-points) to 45 s (bands at 52 k-points) on 16 vCPUs (AMD EPYC), summing to 1.9 min.", "Gaussian-process model of a hybrid's correction to the bands, 3 runs: 1 to 2 s each on 4 vCPUs (Intel Xeon), summing to 4 s.", "HSE06+SOC single point with band energies, 5 runs (18 atoms, 3×3×3 k-mesh, bands at 6 k-points, light settings): 1.9 to 2.4 min each on 32 vCPUs (AMD EPYC), summing to 11 min.", "BoltzTraP2, band interpolation and Boltzmann transport (18 atoms, 28 bands, 63 irreducible k-points): 5 s on 4 vCPUs (Intel Xeon).", "BoltzTraP2, band interpolation and search for valleys (18 atoms, 28 bands, 63 irreducible k-points): 2 s on 4 vCPUs (Intel Xeon).", "Together these used 6.2 vCPU-hours."]}}